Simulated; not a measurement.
{"formula": "Sr2NiPt4Si3", "space_group": "P-4m2", "property": "magnetic moments under pressure", "method": {"name": "r²SCAN, from cells of slightly less and more volume with the shape and atoms relaxed, at 0 K", "program": "dft", "known_error": "In our tests of r²SCAN on three strongly magnetic metals, the net moment's fall with pressure was within 12% of the measured one in two of them, but three times too small in YFe₂, and in 29 crystals whose d ln m/d ln V was 1 or more, another meta-GGA found no magnetic order in half, and typically differed by a factor of two in the rest."}, "notes": ["The values leave out spin–orbit coupling.", "The remaining notes are on the crystal's structure and ground state.", "r²SCAN can give a metal moments that are too large, or that the real one lacks, and can choose the wrong order."], "caution": "The crystal's structure or ground state is in some doubt; see the notes after the results.", "structure": {"cell": {"a": 4.293, "c": 9.868}, "sites": [["Sr", "2g", 0, 0.5, 0.2428], ["Ni", "1a", 0, 0, 0], ["Pt", "1c", 0.5, 0.5, 0.5], ["Pt", "1d", 0, 0, 0.5], ["Pt", "2g", 0, 0.5, 0.8712], ["Si", "1b", 0.5, 0.5, 0], ["Si", "2g", 0, 0.5, 0.6261]], "relaxed_in": "r²SCAN", "starting_structure": "a calculated one from the Alexandria database"}, "values": {"log_moment_slope_with_log_volume": 2.74, "hydrostatic_bulk_modulus_GPa": 130}, "ground_state": {"method": "r²SCAN", "program": "dft", "energy_above_hull_meV_per_atom": 103, "magnetic_order": "antiferromagnetic"}, "notes_on_the_results": {"notes": ["With 2% less and more volume (steps of 0.02 in ln V), and the shape and atoms relaxed, in the same magnetic order, the pressure changes by +2.73 and −2.48 GPa, which is a bulk modulus of 130 GPa. Each 1% of volume changes a by 0.38% and c by 0.24%.", "The integral of the spin density's size, which is 0.09 μB per atom, changes by −5.73% when squeezed and by +5.22% when stretched, so d ln m/d ln V is 2.74.", "The remaining notes are on the crystal's structure and ground state.", "In its magnetic order, a distortion shifts atoms by up to 0.03 Å, which is averaged out in the structure that is given."]}, "run_times": {"this_property": ["r²SCAN relaxation in a fixed cell, 8 runs (20 atoms, 280 k-points, spin-polarised): from 2.8 min (2 steps) to 3.8 min (4 steps) on 16 vCPUs (Intel Xeon), summing to 26 min."]}}